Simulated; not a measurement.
{"formula": "MoOCl2", "space_group": "Immm", "property": "relaxed structure and ground state", "method": {"name": "r²SCAN0", "program": "dft", "in_general": "The crystal is relaxed with density functional theory in a plane-wave PAW code, using r²SCAN0, a hybrid of r²SCAN with a quarter of exact exchange, with spin. DFT starts from a learned potential's guess (PET-MAD or PET-OMat) where that lies near the starting structure, and from the starting structure too where the guess goes far. A few collinear magnetic orders are tried wherever a moment survives, and the relaxation keeps the starting symmetry unless such an order lowers it. All this is at 0 K, for perfectly ordered crystals, without zero-point energy, spin–orbit coupling, a Hubbard U or long-range dispersion forces. Here r²SCAN relaxes each crystal first and searches its magnetic orders. r²SCAN0 then relaxes it again on a coarser k-mesh, and its energy is corrected to the usual mesh by the change that r²SCAN shows between the two. In HSE06, where we tested it, that leaves an error of about 2 meV per atom in an insulator, and up to 20 in a metal. Where both functionals give a crystal no moments and a gap of over 0.15 eV, and r²SCAN shows that the coarser mesh displaces its structure, that is corrected in the same way."}, "notes": ["r²SCAN0 began from r²SCAN's result, and ran on a coarser k-mesh. Its energy is corrected to the usual mesh by the change that r²SCAN shows between the two, which in a metal leaves it uncertain by 5 to 20 meV per atom."], "structure": {"cell": {"a": 3.496, "b": 3.748, "c": 12.624}, "sites": [["Mo", "2a", 0, 0, 0], ["O", "2d", 0.5, 0, 0.5], ["Cl", "4j", 0.5, 0, 0.1366]], "relaxed_in": "r²SCAN0", "starting_structure": "a calculated one from the Open Quantum Materials Database", "before_relaxation": {"space_group": "C2/m", "cell": {"a": 13.663, "b": 3.795, "c": 6.541, "beta": 105.26}, "sites": [["Mo", "4i", 0, 0, 0.2125], ["O", "4i", 0.4999, 0, 0.2186], ["Cl", "4i", 0.1245, 0, 0.5682], ["Cl", "4i", 0.1484, 0, 0.0819]]}}, "values": {"volume_Å3_per_atom": 20.68, "density_g_per_cm3": 3.67, "formation_energy_eV_per_atom": -1.497, "band_gap_eV": 0.0, "magnetic_order": "antiferromagnetic", "net_spin_moment_μB_per_formula_unit": 0.0, "largest_atomic_spin_moment_μB": 1.01}, "notes_on_the_results": {"notes": ["Relaxed MoOCl₂: space group Immm, 4 atoms in the primitive cell, 20.68 Å³ per atom, 3.67 g/cm³", "The crystal began in space group C2/m with 8 atoms in the primitive cell, and ended within 0.03 Å of this higher symmetry.", "Neighbours: Mo has 2 O at 1.87 Å (180° apart) and 4 Cl at 2.46 Å [MoO₂Cl₄ octahedron]. O has 2 Mo at 1.87 Å (180° apart). Cl has 2 Mo at 2.46 Å (91° apart). The shortest Mo–Mo distance is 3.50 Å.", "The strongest bonds, judged by their lengths, form layers, and the shortest contact between those is Cl–Cl at 3.84 Å.", "Formation energy: −1.497 eV per atom, from bcc Mo (space group Im-3m), O₂ molecules and Cl₂ molecules.", "Magnetism: antiferromagnetic, with no net moment. Spins are opposed in all of the Mo–Mo pairs at 3.50 Å and in none at 3.75 Å. The spins form alternating (101) layers, 3.4 Å apart. The pairs that O bridges at over 140° are Mo–O–Mo at 3.75 Å (180°), all parallel. The moments within atomic spheres, whose radii are about 0.4 of each atom's shortest bond and so grow with it, are Mo ±1.01, O ±0.12 μB. r²SCAN searched the magnetic orders from 13 collinear starts, and its best with opposed spins was then relaxed in r²SCAN0, as were parallel spins. In r²SCAN0 it lies 438 meV per magnetic atom below them, give or take 160 on these k-meshes. In r²SCAN itself, the best order with opposed spins lies 7.2 meV per Mo below parallel spins.", "The d or f electrons can settle in several states. Started from orbitals that a U had ordered, they end 49 meV per atom lower than from the usual start, before r²SCAN0 moves any atom, and that state is given. The U itself isn't in the result.", "r²SCAN had relaxed the crystal to 20.14 Å³ per atom.", "Band gap (r²SCAN0): none, so it is a metal."]}, "run_times": {"this_calculation": ["The learned potential PET-MAD, first guess at the structure, which DFT may not use (8 atoms): 11 s on 4 vCPUs (AMD EPYC).", "r²SCAN single point, 8 runs (8 atoms): from 7 s (135 k-points, light settings) to 33 s (135 k-points, spin-polarised, light settings) on 4 vCPUs, summing to 2.9 min.", "r²SCAN single point, 13 runs (spin-polarised): from 6 s (16 atoms, 64 k-points, light settings) to 4.4 min (8 atoms, 600 k-points) on 16 vCPUs, summing to 10 min.", "r²SCAN relaxation, 13 runs: from 46 s (16 atoms, 294 k-points, spin-polarised, 3 steps) to 5.5 min (8 atoms, 588 k-points, spin-polarised, 7 steps) on 16 vCPUs, summing to 32 min.", "r²SCAN+U single point, 8 runs: from 10 s (8 atoms, 135 k-points, light settings) to 2.1 min (8 atoms, 72 k-points, spin-polarised) on 4 vCPUs (Intel Xeon), summing to 5.1 min.", "r²SCAN+U single point, 13 runs (spin-polarised): from 8 s to 2.0 min (both of those: 16 atoms, 64 k-points, light settings) on 16 vCPUs (AMD EPYC), summing to 7.0 min.", "r²SCAN+U search for the lowest filling of the orbitals, 2 runs (spin-polarised, light settings): 15 s (16 atoms, 8 k-points) and 90 s (8 atoms, 16 k-points) on 4 vCPUs (Intel Xeon).", "r²SCAN0 single point, 7 runs (8 atoms, 80 k-points, spin-polarised): 2.8 to 12 min each on 16 vCPUs, summing to 39 min.", "PBEsol+U single point, 6 runs (8 atoms, 16 k-points, spin-polarised): 3 to 7 s each on 4 vCPUs (Intel Xeon), summing to 28 s.", "PBEsol+U search for the lowest filling of the orbitals, 3 runs (8 atoms, 16 k-points, spin-polarised, light settings): 12 to 37 s each on 4 vCPUs (Intel Xeon), summing to 86 s.", "r²SCAN0 relaxation, 3 runs (8 atoms, 80 k-points, spin-polarised): from 4.6 min (2 steps) to 59 min (8 steps) on 16 vCPUs (AMD EPYC), summing to 84 min.", "Together these used 47 vCPU-hours."]}}